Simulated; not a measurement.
{"formula": "K2Cu2ThSe4", "space_group": "C2/m", "property": "relaxed structure and formation energy", "method": {"name": "r²SCAN+rVV10", "program": "our DFT code"}, "notes": ["A learned potential took the relaxation's first steps, and DFT finished it. No distortion of lower symmetry was looked for, except any that an order of spins or orbitals brings, so the crystal may be unstable against one.", "The values with spin–orbit coupling rest on a further run, with no atom moved. All the others leave it out. In our tests on ThN and ThTe, the coupling raised the formation energy by 0.01 eV per atom in our DFT code, but by 0.06 and 0.03 in VASP.", "The hull is built from a list of measured and predicted phases of these elements, in the same method. Most of those were relaxed by a learned potential and then loosely by DFT, which in a few left the potential's cell as it was.", "In our tests the cohesive energies of 22 transition metals missed by 0.4 eV per atom on average, and a compound carries its elements' errors in proportion.", "In our tests the cohesive energies of Th to Cm missed by up to 1 eV per atom.", "A label such as Se1 counts that element's sites, in the structure's order.", "The formation energy is relative to bcc K, fcc Cu, fcc Th and trigonal Se.", "Our list of phases has no other structure of this formula, so none was compared.", "Thorium has no stable isotope, so this crystal is radioactive.", "r²SCAN+rVV10 puts Cu's and Ag's filled d levels too high, so such a compound's gap is typically 0.6 to 1.1 eV too narrow, and can close."], "structure": {"cell": {"a": 14.96, "b": 4.127, "c": 7.835, "beta": 109.89}, "sites": [["K", "4i", 0.1371, 0, 0.564], ["Cu", "4i", 0.3181, 0, 0.0091], ["Th", "2a", 0, 0, 0], ["Se", "4i", 0.2041, 0, 0.1825], ["Se", "4i", 0.4775, 0, 0.2447]], "relaxed_in": "r²SCAN+rVV10", "before_relaxation": {"source": "a calculated one, made by putting other elements into a structure from the Materials Project or the Crystallography Open Database and relaxing it with the learned potential PET-OMat", "space_group": "C2/m", "cell": {"a": 15.125, "b": 4.181, "c": 7.934, "beta": 109.77}, "sites": [["K", "4i", 0.1382, 0, 0.5704], ["Cu", "4i", 0.3213, 0, 0.0104], ["Th", "2a", 0, 0, 0], ["Se", "4i", 0.2029, 0, 0.1783], ["Se", "4i", 0.4798, 0, 0.2433]]}}, "values": {"formation_energy_eV_per_atom": -1.305, "energy_above_hull_meV_per_atom": 1, "cohesive_energy_eV_per_atom": 4.33, "band_gap_eV": 1.0, "gap_is_direct": true, "least_direct_gap_eV": 1.0, "density_g_per_cm3": 5.5, "volume_Å3_per_atom": 25.27, "magnetic_order": "none", "formation_energy_with_spin_orbit_eV_per_atom": -1.303, "band_gap_with_spin_orbit_eV": 0.99, "least_direct_gap_with_spin_orbit_eV": 0.99, "dimensions_of_bonding": 3, "is_polar": false, "nearest_neighbours_Å": {"Cu–Se": 2.47, "Th–Se": 2.9, "K–Se": 3.26}, "neighbours": {"K": "7 Se at 3.26 to 3.49 Å", "Cu": "4 Se (1 at 2.47, 2 at 2.51 and 1 at 2.52 Å), 2 Cu at 2.87 Å and 2 Th at 3.43 Å [CuSe₄ tetrahedron, angles 105 to 111°]", "Th": "6 Se (2 at 2.90 and 4 at 2.91 Å) and 4 Cu at 3.43 Å [ThSe₆ octahedron]", "Se1": "3 Cu (2 at 2.51 and 1 at 2.52 Å), 1 Th at 2.90 Å and 3 K (2 at 3.26 and 1 at 3.46 Å)", "Se2": "1 Cu at 2.47 Å, 2 Th at 2.91 Å and 4 K (2 at 3.35 and 2 at 3.49 Å)"}, "shortest_distances_of_other_pairs_Å": {"K–Cu": 3.61, "K–K": 3.88}, "lowest_mixture_of_other_formulas": [{"formula": "K2ThSe3", "space_group": "C2/m", "share_of_atoms": 0.333, "formation_energy_eV_per_atom": -1.852, "structure_is_from": "Alexandria"}, {"formula": "KCuThSe3", "space_group": "Cmcm", "share_of_atoms": 0.333, "formation_energy_eV_per_atom": -1.53, "structure_is_by_analogy": true}, {"formula": "KCu2Se2", "space_group": "I4/mmm", "share_of_atoms": 0.278, "formation_energy_eV_per_atom": -0.643, "structure_is_from": "the Materials Project"}, {"formula": "Cu", "share_of_atoms": 0.056}], "energy_above_that_mixture_meV_per_atom": 1}, "notes_on_the_results": {"notes": ["Through its 4 Se, Cu shares edges with 2 Cu and 2 Th, and corners with 2 Cu (Cu–Se–Cu 111°) and 1 Th. Through its 6 Se, Th shares edges with 4 Cu and 2 Th, and corners with 2 Cu. That count leaves out K.", "No moments survive from a start with parallel spins.", "The band gap is direct, at Γ."], "on_the_method": {"known_error": "On compounds with a large volume per atom in our tests, it missed measured formation enthalpies by 0.06 eV per atom and volumes by 1.7% on average. Its competing phases and elements may have used any of our builds. Put on one zero, their energies agreed within 0.13 meV per atom in nine of ten, but about one magnetic run in fifty ended in another state."}}, "run_times": {"relaxation_and_ground_state": ["The learned potential PET-MAD, first guess at the structure, which DFT may not use (9 atoms): 21 s on 4 vCPUs (AMD EPYC).", "Our DFT code, r²SCAN+rVV10 single point, 2 runs (9 atoms): 9 s (36 k-points) and 26 s (48 k-points, spin-polarised) on 4 vCPUs (Intel Xeon).", "Our DFT code, r²SCAN+rVV10 single point (9 atoms, 200 k-points): 9 s on 16 vCPUs (Intel Xeon).", "Our DFT code, r²SCAN+rVV10 relaxation (9 atoms, 48 k-points, 5 steps): 8 s on 16 vCPUs (Intel Xeon).", "Our DFT code, r²SCAN+rVV10 single point with band energies (9 atoms, 48 k-points, bands at 88 k-points): 11 s on 16 vCPUs (Intel Xeon).", "Our DFT code, r²SCAN+rVV10 single point with band energies (9 atoms, 48 k-points, bands at 5 k-points): 13 s on 4 vCPUs (Intel Xeon).", "Our DFT code, r²SCAN+rVV10+SOC single point with band energies (9 atoms, 36 k-points, bands at 10 k-points): 7 s on 16 vCPUs (Intel Xeon).", "Together these used 14 vCPU-minutes."]}}